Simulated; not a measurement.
{"formula": "BaPtCu", "space_group": "P-6m2", "property": "orbital make-up of the electronic states", "method": {"name": "r²SCAN, with Löwdin's projections of the states", "program": "our DFT code", "known_error": "In our tests on 61 crystals, our DFT code and VASP agreed within 0.05 eV on a centre and 1 point on a share nine times in ten, but another choice of orbitals often changes a share by 10 to 60% of itself, and typically moves a centre by 0.1 eV, or by 0.3 for an early metal's d and 0.7 for a metal's p."}, "notes": ["Our DFT code projects the states on free atoms' orbitals, made orthogonal by Löwdin's method, and our own script averages over energy, so counts and shares are approximate.", "A shell's centre is the mean energy of the middle 80% of its filled states, over all its element's atoms, and its marks are the means around their 10% and 90% points. Its count includes its share of the bonds, so a formally empty shell has one too.", "Energies are from the Fermi level, and states are counted down to −12 eV, or −17 for Ba 5p. A shell may have gaps between its marks, so its centre is a mean and needn't be a level. Weight in a distant band can pull a mark far out, and the centre too.", "Densities of states are of both spins, and are converged to about 5%, except beside narrow peaks and in dips. Those at the Fermi level are averaged over about 0.1 eV, so beside a steep edge they take in its tail.", "The rest of the states lies in shells that aren't named, such as most elements' outer s, or in no orbital, as between the atoms. Most metals' empty p shells aren't projected on, so their neighbours' counts and shares take in part of that weight.", "The empty d shell of Ba is projected on for the shares, and not for the counts.", "The d shell of Ba is wide enough to take in part of the neighbours' states, so its weight at the Fermi level can be too high.", "These states are calculated without spin–orbit coupling, which would split Ba 5p and Pt 5d."], "structure": {"cell": {"a": 4.355, "c": 4.509}, "sites": [["Ba", "1a", 0, 0, 0], ["Pt", "1d", "1/3", "2/3", 0.5], ["Cu", "1f", "2/3", "1/3", 0.5]], "relaxed_in": "r²SCAN", "starting_structure": "a calculated one from the Alexandria database"}, "values": {"filled_shells": {"Ba 5p": {"electrons_per_atom": 6.0, "centre_eV": -13.44, "lower_mark_eV": -13.7, "upper_mark_eV": -13.0}, "Pt 5d": {"electrons_per_atom": 9.4, "centre_eV": -2.69, "lower_mark_eV": -3.8, "upper_mark_eV": -1.4}, "Cu 3d": {"electrons_per_atom": 9.8, "centre_eV": -2.64, "lower_mark_eV": -3.7, "upper_mark_eV": -1.5}}, "states_at_the_fermi_level_per_eV_per_atom": 0.35, "mean_states_per_eV_per_atom_in_ranges_from_the_fermi_level": {"−1.5 to 0 eV": 0.5, "−0.3 to 0 eV": 0.4, "0 to 0.3 eV": 0.38, "0 to 1.5 eV": 0.44}, "shares_at_the_fermi_level_percent": {"Ba 5d": 27, "Pt 5d": 23, "Cu 3d": 16, "the rest": 34}, "states_at_the_fermi_level_per_eV_per_atom_of_its_element": {"Ba 5d": 0.28, "Pt 5d": 0.25, "Cu 3d": 0.17}}, "ground_state": {"method": "r²SCAN", "program": "our DFT code", "energy_above_hull_meV_per_atom": 82, "magnetic_order": "none"}, "notes_on_the_results": {"notes": ["Within 1.5 eV of the Fermi level the density of states, per eV and atom and averaged over about 0.1 eV, is highest (1.93) at the lower end of that range. Within 1.5 eV of the Fermi level it is lowest (0.14) at −0.70 eV."]}, "run_times": {"this_property": ["Our DFT code, r²SCAN single point with density of states, 2 runs (3 atoms, 800 k-points, 4,335-point k-mesh for the density of states): 16 to 27 s each on 4 vCPUs.", "Of these, the runs added for the analysis of the shells (methods run: r²SCAN) used 1.8 vCPU-minutes.", "Of these, the runs added for the analysis of the Fermi level (methods run: r²SCAN) used 64 vCPU-seconds.", "A calculation may also rest on runs that weren't added for it."]}}